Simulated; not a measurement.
{"formula": "SrCaPd4", "space_group": "F-43m", "property": "relaxed structure and formation energy", "method": {"name": "r²SCAN", "program": "dft", "known_error": "On alloys and other crystals with few anions or none in our tests, it missed measured formation enthalpies by 0.05 eV per atom and volumes by 1.5% on average. Its competing phases and elements may have used any of our builds. Put on one zero, their energies agreed within 0.13 meV per atom in nine of ten, but about one magnetic run in fifty ended in another state."}, "notes": ["A learned potential took the relaxation's first steps, and DFT finished it. No distortion of lower symmetry was looked for, except any that an order of spins or orbitals brings, so the crystal may be unstable against one.", "The hull is built from a list of measured and predicted phases of these elements, in the same method. Most of those were relaxed by a learned potential and then loosely by DFT, which in a few left the potential's cell as it was.", "In our tests the cohesive energies of 22 transition metals missed by 0.4 eV per atom on average, and a compound carries its elements' errors in proportion.", "The states at the Fermi level are averaged over about 0.1 eV.", "The formation energy is relative to fcc Sr (ferromagnetic in r²SCAN, unlike the real metal; the moments lower that metal by about 8 meV per Sr atom), fcc Ca and fcc Pd (ferromagnetic in r²SCAN, unlike the real metal; the moments lower that metal by about 10 meV per Pd atom).", "Our list of phases has no other structure of this formula, so none was compared."], "values": {"formation_energy_eV_per_atom": -0.679, "energy_above_hull_meV_per_atom": 9, "cohesive_energy_eV_per_atom": 4.06, "band_gap_eV": 0.0, "states_at_fermi_level_per_eV_per_atom": 0.44, "unenhanced_sommerfeld_coefficient_mJ_per_K2_per_mol_of_atoms": 1.04, "density_g_per_cm3": 7.85, "volume_Å3_per_atom": 19.52, "magnetic_order": "none", "dimensions_of_bonding": 3, "is_polar": false, "nearest_neighbours_Å": {"Pd–Pd": 2.74, "Ca–Pd": 3.22, "Sr–Pd": 3.22}, "neighbours": {"Sr": "12 Pd at 3.22 Å and 4 Ca at 3.36 Å", "Ca": "12 Pd at 3.22 Å and 4 Sr at 3.36 Å", "Pd": "6 Pd (3 at 2.74 and 3 at 2.75 Å), 3 Ca at 3.22 Å and 3 Sr at 3.22 Å [icosahedron]"}, "lowest_mixture_of_other_formulas": [{"formula": "CaPd2", "space_group": "Fd-3m", "share_of_atoms": 0.5, "formation_energy_eV_per_atom": -0.716, "structure_is_from": "the Materials Project"}, {"formula": "SrPd2", "space_group": "Fd-3m", "share_of_atoms": 0.5, "formation_energy_eV_per_atom": -0.661, "structure_is_from": "the Materials Project"}], "energy_above_that_mixture_meV_per_atom": 9}, "structure": {"cell": {"a": 7.766}, "sites": [["Sr", "4a", 0, 0, 0], ["Ca", "4c", 0.25, 0.25, 0.25], ["Pd", "16e", 0.6247, 0.6247, 0.6247]], "relaxed_in": "r²SCAN", "before_relaxation": {"source": "a calculated one from the Alexandria database", "space_group": "F-43m", "cell": {"a": 7.837}, "sites": [["Sr", "4a", 0, 0, 0], ["Ca", "4c", 0.25, 0.25, 0.25], ["Pd", "16e", 0.6247, 0.6247, 0.6247]]}}, "notes_on_the_results": {"notes": ["The relaxed crystal is itself among the listed phases, one from Alexandria.", "No lower state came from starting with parallel spins."]}, "run_times": {"relaxation_and_ground_state": ["The learned potential PET-MAD, first guess at the structure, which DFT may not use (6 atoms): 16 s on 4 vCPUs (AMD EPYC).", "r²SCAN single point, 5 runs (6 atoms): from 6 s (7×7×7 k-mesh, spin-polarised, light settings) to 9 s (5×5×5 k-mesh, spin-polarised) on 4 vCPUs (AMD EPYC), summing to 38 s.", "r²SCAN relaxation (6 atoms, 7×7×7 k-mesh, 4 steps): 10 s on 4 vCPUs (AMD EPYC).", "r²SCAN single point with band energies (6 atoms, 7×7×7 k-mesh, bands at 72 k-points): 13 s on 4 vCPUs (AMD EPYC).", "Together these used 5.1 vCPU-minutes."]}}